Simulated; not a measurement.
{"formula": "Mn3FeRh4", "space_group": "Pmmm", "property": "relaxed structure and formation energy", "method": {"name": "r²SCAN", "program": "dft", "known_error": "On magnetic metals in our tests, it missed measured formation enthalpies by 0.08 eV per atom and volumes by 2% on average. Its competing phases and elements may have used any of our builds. Put on one zero, their energies agreed within 0.13 meV per atom in nine of ten, but about one magnetic run in fifty ended in another state."}, "notes": ["A learned potential took the relaxation's first steps, and DFT finished it. No distortion of lower symmetry was looked for, except any that an order of spins or orbitals brings, so the crystal may be unstable against one.", "The hull is built from a list of measured and predicted phases of these elements, in the same method. Most of those were relaxed by a learned potential and then loosely by DFT, which in a few left the potential's cell as it was.", "In our tests the cohesive energies of 22 transition metals missed by 0.4 eV per atom on average, and a compound carries its elements' errors in proportion.", "The states at the Fermi level are averaged over about 0.1 eV.", "A label such as Mn1 counts that element's sites, in the structure's order.", "The formation energy is relative to antiferromagnetic δ-Mn (lower in r²SCAN than its usual form), ferromagnetic bcc Fe and fcc Rh.", "Our list of phases has no other structure of this formula, so none was compared.", "r²SCAN puts the magnetic metals Cr, Fe and Co too low in energy beside many of their compounds, so one that has been made can seem unstable, most of all where that element is among its competing phases. In our tests, the formation energies of CoSb, Co₂P, Zr₂Co, HfCo₂, FeGe, FeSi and Cr₃Si lay about 0.1 to 0.2 eV per atom above measured ones, but those of Pt's alloys with Cr or Fe (CrPt₃, FePt, FePt₃ and Fe₃Pt) lay about as far below.", "The calculation leaves out spin–orbit coupling, which is strong on Rh, and can change or remove the moments, and with them the order and any gap.", "r²SCAN can give a metal moments that are too large, or that the real one lacks, and can choose the wrong order.", "r²SCAN's large moments on Mn made several metals' volumes over 5% too large in our tests."], "caution": "Some of these results are doubtful; see the notes after them.", "values": {"formation_energy_eV_per_atom": -0.393, "energy_above_hull_meV_per_atom": 1, "cohesive_energy_eV_per_atom": 4.91, "band_gap_eV": 0.0, "states_at_fermi_level_per_eV_per_atom": 0.4, "unenhanced_sommerfeld_coefficient_mJ_per_K2_per_mol_of_atoms": 0.94, "density_g_per_cm3": 9.45, "volume_Å3_per_atom": 13.89, "magnetic_order": "antiferromagnetic", "kind_of_order_is_decided_in_this_method": true, "net_moment_μB_per_formula_unit": 0.0, "dimensions_of_bonding": 3, "is_polar": false, "nearest_neighbours_Å": {"Fe–Rh": 2.59, "Mn–Rh": 2.62}, "neighbours": {"Mn1": "8 Rh (4 at 2.62 and 4 at 2.66 Å) and 6 Mn (4 at 3.01 and 2 at 3.07 Å)", "Mn2": "8 Rh (6 at 2.62 and 2 at 2.63 Å), 4 Mn (2 at 3.01 and 2 at 3.07 Å) and 2 Fe at 3.01 Å", "Fe": "8 Rh (4 at 2.59 and 4 at 2.62 Å) and 4 Mn at 3.01 Å", "Rh1": "8 Mn at 2.62 Å and 6 Rh (4 at 3.04 and 2 at 3.07 Å)", "Rh2": "4 Fe at 2.62 Å, 4 Mn at 2.63 Å and 6 Rh (4 at 2.98 and 2 at 3.07 Å)", "Rh3": "2 Fe at 2.59 Å, 6 Mn (4 at 2.62 and 2 at 2.66 Å) and 6 Rh (2 at 2.98, 2 at 3.04 and 2 at 3.07 Å)"}, "shortest_distances_of_other_pairs_Å": {"Fe–Fe": 3.07}, "lowest_mixture_of_other_formulas": [{"formula": "Mn5FeRh6", "space_group": "Immm", "share_of_atoms": 0.75, "formation_energy_eV_per_atom": -0.405, "structure_is_by_analogy": true}, {"formula": "MnFeRh2", "space_group": "P4/mmm", "share_of_atoms": 0.25, "formation_energy_eV_per_atom": -0.363, "structure_is_by_analogy": true}], "energy_above_that_mixture_meV_per_atom": 1}, "structure": {"cell": {"a": 3.065, "b": 4.252, "c": 8.525}, "sites": [["Mn", "1a", 0, 0, 0], ["Mn", "2r", 0, 0.5, 0.2494], ["Fe", "1c", 0, 0, 0.5], ["Rh", "1f", 0.5, 0.5, 0], ["Rh", "1h", 0.5, 0.5, 0.5], ["Rh", "2s", 0.5, 0, 0.2552]], "relaxed_in": "r²SCAN", "before_relaxation": {"source": "a calculated one from the Alexandria database", "space_group": "Pmmm", "cell": {"a": 3.021, "b": 4.296, "c": 8.608}, "sites": [["Mn", "1a", 0, 0, 0], ["Mn", "2r", 0, 0.5, 0.2494], ["Fe", "1c", 0, 0, 0.5], ["Rh", "1f", 0.5, 0.5, 0], ["Rh", "1h", 0.5, 0.5, 0.5], ["Rh", "2s", 0.5, 0, 0.2542]]}}, "notes_on_the_results": {"notes": ["The relaxed crystal is itself among the listed phases, one built by analogy with a form of Mg₃FeRh₄.", "In its magnetic order, a distortion shifts atoms by up to 0.02 Å, which is averaged out in the structure that is given."]}, "run_times": {"relaxation_and_ground_state": ["The learned potential PET-OMat, first guess at the structure, which DFT may not use (8 atoms): 12 s on 4 vCPUs (AMD EPYC).", "r²SCAN single point, 9 runs (8 atoms, spin-polarised): from 11 s (80 k-points) to 32 s (420 k-points, light settings) on 4 vCPUs, summing to 3.3 min.", "r²SCAN single point, 21 runs (spin-polarised): from 9 s (16 atoms, 210 k-points, light settings) to 34 s (16 atoms, 224 k-points, light settings) on 16 vCPUs, summing to 6.2 min.", "r²SCAN relaxation, 4 runs (spin-polarised): from 9 s (8 atoms, 324 k-points, 4 steps) to 26 s (16 atoms, 196 k-points, 5 steps) on 16 vCPUs (AMD EPYC), summing to 79 s.", "r²SCAN single point with band energies (16 atoms, 384 k-points, bands at 212 k-points, spin-polarised): 71 s on 16 vCPUs (AMD EPYC).", "Together these used 2.5 vCPU-hours."]}}